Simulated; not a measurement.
{"formula": "Sr2Eu2Bi2O", "space_group": "I4/mmm", "property": "Mössbauer parameters", "of": {"nucleus": "151Eu"}, "method": {"name": "r²SCAN+rVV10", "program": "dft", "known_error": "In our tests its isomer shifts missed 26 measured ones by 1.3 mm/s on average, of a range of 14."}, "notes": ["The parameters are for atoms at rest. Velocities are for the γ ray of 21.54 keV. The coupling is eQVzz, for the ground level's tabulated quadrupole moment Q of +903 mb (Stone, IAEA, INDC(NDS)-0833, 2021).", "The isomer shift is against EuF₃, from the density at the nucleus by a straight line that is fitted to the measured shifts of 26 sites. It spreads the shifts of Eu(II) about half as widely again as they are measured. For Eu(III) it has held only in oxides and a fluoride. Beside Cl and Br, r²SCAN left that ion partly divalent, and its shift 4 mm/s too low. We haven't compared this nucleus's calculated couplings with measured ones.", "Spin–orbit coupling is left out, which can move the gradients at and beside Eu and Bi. In our tests it moved some heavy elements' by next to nothing, and Bi's in Bi₂Se₃ by over half.", "The gradients are those of the magnetic state, whose order, uneven filling of the orbitals or slight distortion can give a site a gradient or an asymmetry that the structure's symmetry forbids.", "In a metal, Eu that is really trivalent or of intermediate valence can come out too nearly divalent, with a shift that is several mm/s too low.", "The remaining notes are on the crystal's structure and ground state.", "r²SCAN can make the volume of a compound of divalent Eu 5% too small."], "caution": "The crystal's structure or ground state is in some doubt; see the notes after the results.", "values": {"sites": {"Eu": {"isomer_shift_mm_per_s": -9.2, "quadrupole_coupling_mm_per_s": -28.83, "Vzz_1e21_V_per_m2": -22.9, "asymmetry": 0.17, "Vzz_axis": "at right angles to c (towards a neighbouring O)"}}}, "structure": {"cell": {"a": 4.928, "c": 17.328}, "sites": [["Sr", "4e", 0, 0, 0.1664], ["Eu", "4c", 0, 0.5, 0], ["Bi", "4e", 0, 0, 0.3632], ["O", "2a", 0, 0, 0]], "relaxed_in": "r²SCAN+rVV10", "starting_structure": "a calculated one, made by putting other elements into a structure from the Materials Project or the Crystallography Open Database and relaxing it with the learned potential PET-OMat"}, "ground_state": {"method": "r²SCAN+rVV10", "program": "dft", "energy_above_hull_meV_per_atom": 0, "magnetic_order": "ferromagnetic", "kind_of_order_is_decided_in_this_method": false}, "notes_on_the_results": {"notes": ["No hyperfine field is given, since in our tests at Eu and Gd its contact part was 3 to 8 times the whole measured field.", "The remaining notes are on the crystal's structure and ground state.", "The magnetic order is undecided, since the lowest states are too close to rank with confidence.", "r²SCAN puts europium's filled 4f states too high, which often closes a gap, and then makes its magnetic order unreliable. In that functional the crystal's electrons nearly fill whole bands, so the real one may well be a semiconductor.", "Spin–orbit coupling takes the ground state's density of states at the Fermi level from 0.07 to 0.20 per eV per atom.", "r²SCAN+rVV10 can choose the wrong magnetic order in a metal."]}, "run_times": {"this_property": ["r²SCAN+rVV10 single point with electric field gradients, 2 runs (7 atoms, spin-polarised): 71 s (1,944 k-points) and 2.1 min (972 k-points) on 16 vCPUs (Intel Xeon)."]}}